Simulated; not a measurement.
{"formula": "V2ZnAl", "space_group": "P4/mmm", "property": "magnetic ground state among collinear orders", "method": {"name": "r²SCAN", "program": "dft", "known_error": "On metals of V to Ni other than oxides and halides in our tests, it told rightly whether a magnet has a net moment or is an antiferromagnet in 82 of 96, made strong magnets' net moments 14% too large on average, and gave moments to 13 of 22 that have no magnetic order. Its competing phases and elements may have used any of our builds. Put on one zero, their energies agreed within 0.13 meV per atom in nine of ten, but about one magnetic run in fifty ended in another state."}, "notes": ["The moments are spins alone, and a site's is that within a sphere whose radius is about 0.4 of its atom's shortest bond.", "Plain r²SCAN's moments in the antiferromagnetic metals that we tested were about right where the measured ones are large, but 1 to 2 μB too high where those are about 2 μB or less. Plain r²SCAN also gives moments, small or large, to many metals that have no magnetic order.", "r²SCAN's large moments on V made several metals' volumes over 5% too large in our tests."], "caution": "Some of these results are doubtful; see the notes after them.", "values": {"magnetic_order": "antiferromagnetic", "kind_of_order_is_decided_in_this_method": true, "net_moment_μB_per_formula_unit": 0.0, "site_moments_μB": {"V": [1.66, -1.66]}, "list_of_orders": [{"order": "the ground state's order (spins opposed in all of the V–V pairs at 2.64 Å and all at 4.07 Å)", "energy_meV_per_magnetic_atom": -169}, {"order": "spins opposed in all of the V–V pairs at 2.64 Å and none at 4.07 Å (1.2 μB on V)", "energy_meV_per_magnetic_atom": -48}, {"order": "spins opposed in half of the V–V pairs at 2.64 Å and none at 4.07 Å (0.8 μB on V)", "energy_meV_per_magnetic_atom": -17.3}, {"order": "spins opposed in half of the V–V pairs at 2.64 Å and all at 4.07 Å (0.4 μB on V)", "energy_meV_per_magnetic_atom": -2.2}, {"order": "no moments", "energy_meV_per_magnetic_atom": 0}]}, "structure": {"cell": {"a": 3.736, "c": 4.069}, "sites": [["V", "2e", 0, 0.5, 0.5], ["Zn", "1a", 0, 0, 0], ["Al", "1c", 0.5, 0.5, 0]], "relaxed_in": "r²SCAN", "starting_structure": "a calculated one from the Alexandria database"}, "ground_state": {"method": "r²SCAN", "program": "dft", "energy_above_hull_meV_per_atom": 0}, "notes_on_the_results": {"notes": ["By their coarse meshes of k-points, the list's energies can be several meV off.", "Spins are opposed in all of the V–V pairs at 2.64 Å and in none at 3.74 Å.", "This is the lowest state found from 14 collinear starts. The list's distances and energies, per V, are from rougher runs with fewer k-points, on one structure close to the final one. With the two compared states relaxed and with the full k-points, this state lies 133 meV per V below the state without moments."]}}